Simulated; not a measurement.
{"formula": "GdTi6Sn4", "space_group": "R-3m", "property": "Mössbauer parameters", "of": {"nucleus": "119Sn"}, "method": {"name": "r²SCAN", "program": "dft", "known_error": "In our tests its isomer shifts missed 27 measured ones by 0.12 mm/s on average, and its splittings were typically a quarter off, and too large for tin(II)."}, "notes": ["The parameters are for atoms at rest. Velocities are for the γ ray of 23.87 keV. The splitting has the sign of eQVzz, for the excited level's tabulated quadrupole moment Q of −132 mb (Stone, IAEA, INDC(NDS)-0833, 2021). A site's number counts its element's sites in the structure's order.", "The hyperfine field rests on the calculated magnetic order, leaves out its orbital and dipolar parts, and isn't given as a value. At Sb in Pd₂MnSb it was 15% too large (Phys. Rev. C 13, OSTI 7362589).", "The isomer shift is against CaSnO₃ or SnO₂, from the density at the nucleus by a straight line that is fitted to the measured shifts of 27 sites. How well it ranks similar crystals hasn't been tested.", "Spin–orbit coupling is left out, which can move the gradients at and beside Gd and Sn. In our tests it moved some heavy elements' by next to nothing, and Bi's in Bi₂Se₃ by over half.", "The gradients are those of the magnetic state, whose order, uneven filling of the orbitals or slight distortion can give a site a gradient or an asymmetry that the structure's symmetry forbids.", "The remaining notes are on the crystal's structure and ground state.", "r²SCAN can give a metal moments that are too large, or that the real one lacks, and can choose the wrong order."], "caution": "The crystal's structure or ground state is in some doubt; see the notes after the results.", "values": {"sites": {"Sn1": {"isomer_shift_mm_per_s": 1.64, "quadrupole_splitting_mm_per_s": 0.28, "Vzz_1e21_V_per_m2": -3.36, "asymmetry": 0, "Vzz_axis": "along c (towards a neighbouring Gd)", "contact_hyperfine_field_T": null}, "Sn2": {"isomer_shift_mm_per_s": 1.77, "quadrupole_splitting_mm_per_s": 1.42, "Vzz_1e21_V_per_m2": -17.1, "asymmetry": 0, "Vzz_axis": "along c", "contact_hyperfine_field_T": null}}, "mean_isomer_shift_mm_per_s": 1.71}, "structure": {"cell": {"a": 5.816, "c": 22.916}, "sites": [["Gd", "3a", 0, 0, 0], ["Ti", "18h", 0.1606, 0.8394, 0.4379], ["Sn", "6c", 0, 0, 0.1292], ["Sn", "6c", 0, 0, 0.3319]], "relaxed_in": "r²SCAN", "starting_structure": "a calculated one from the Open Quantum Materials Database"}, "ground_state": {"method": "r²SCAN", "program": "dft", "energy_above_hull_meV_per_atom": 0, "magnetic_order": "ferrimagnetic", "kind_of_order_is_decided_in_this_method": false}, "notes_on_the_results": {"notes": ["At Sn1 the calculation gives a contact hyperfine field of +27.3 T, counted as positive along the crystal's net spin moment.", "At Sn2 the calculation gives a contact hyperfine field of +23.5 T, counted as positive along the crystal's net spin moment.", "By Löwdin's projections, Sn1's valence shell holds 1.38 s and 3.39 p electrons, of which the p orbital along the axis of Vzz holds 1.13 electrons, and the two across it 1.13 each on average; Sn2's valence shell holds 1.40 s and 3.15 p electrons, of which the p orbital along the axis of Vzz holds 1.19 electrons, and the two across it 0.98 each on average. These counts move charge from anions to cations, so they compare only between sites with like neighbours, and to about 0.03 electron. In our tests such counts followed large changes of a gradient, but not always those of about 10%. In a few test crystals an s electron was worth about +3.6 mm/s of shift, and a p electron −0.4.", "The remaining notes are on the crystal's structure and ground state.", "The magnetic order is undecided, since the lowest states are too close to rank with confidence.", "A further run with spin–orbit coupling ended with markedly other moments than the ground state's, which may or may not be the coupling's doing."]}, "run_times": {"this_property": ["r²SCAN single point with electric field gradients, 2 runs (11 atoms, spin-polarised): 38 s (500 k-points) and 90 s (1,323 k-points) on 16 vCPUs (AMD EPYC).", "r²SCAN single point (11 atoms, 784 k-points, spin-polarised): 63 s on 16 vCPUs (AMD EPYC).", "Together these used 51 vCPU-minutes."]}}